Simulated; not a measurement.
{"subject": "A step of wet etching: the Si–C bond of Si(CH₂SiH₃)(OH)₂–CH₂SiH₃, attacked in water by water, helped by H₂PO₄⁻, with 3 further water molecules", "context": "The cluster is a free molecule that stands for one site of SiC or SiCO, with no lattice to hold it. The etchant is met in phosphate buffers. Clusters and etchants are crossed systematically, so this needn't be a workable etch, and one step's rate isn't a film's etch rate.", "cluster_smiles": "O[Si:1](O)(C[SiH3])[CH2:2][SiH3]", "etchant_smiles": "[OH2:3].[O-]P(O)(O)=O", "numbered_atoms": "1 is the centre, 2 leaves it, and 3 or an atom like it attacks. Protons on N, O, S and halogens are free to move, so the names are of the starting forms.", "total_charge": -1, "method": {"search": "A learned potential (OrbMol-v2), with a correction for the solvent that we fitted to DFT, searched at random for the complexes, intermediates and saddles, with protons passing directly or by way of the other molecules. It kept only paths on which the named etchant breaks the named bond, though a water may bind the centre too, and which leave the cluster's other bonds whole. So an attack by another of the molecules, on another bond or on a capping group may be faster. Most of that search ran on a quicker network that we taught to copy the potential, which then refined the lowest. All structures are closed shells, so no path by way of radicals, or of the solid's own electrons and holes, was searched.", "structures_and_vibrations": "B3LYP-D4 in PySCF, in a C-PCM continuum of water with SMD's radii (but at least 2 Å for metals), then converged the lowest candidates, followed each saddle downhill to both its ends by relaxations in short steps, and gave the vibrations, by differences of its forces. Its basis is def2-SVP on H to F, and def2-TZVP on heavier atoms without the main groups' f functions, with diffuse functions on N, chalcogens and halogens. Every structure, vibration and energy here is from DFT or beyond. ", "energies": "Final energies are single points by PySCF, in the def2-TZVPD basis with density fitting, in SMD's continuum of water at 25 °C, with SMD18's radii for Br and I and at least 2 Å for each metal. Elements past Kr have def2's scalar-relativistic core potentials, and there is no other relativity, no spin–orbit coupling and no counterpoise correction. The second continuum is C-PCM, with 1.2 times the van der Waals radii (1.32 Å for H, and at least 2.4 Å for metals) and no surface tensions. The values in a vacuum are on the same structures. There most ions with two or more negative charges don't bind their last electrons, which only the basis holds in. CCSD(T) is a composite estimate of its basis limit in a vacuum, with ωB97M-V's solvation energy added: Hartree–Fock in quadruple zeta, MP2's correlation extrapolated from triple and quadruple zeta (both by PySCF), and Psi4's DLPNO-CCSD(T) less its local MP2 in triple zeta, with its normal cut-offs, but for a tight one on pairs and looser ones on triples. The bases are jun-cc-pV(n+d)Z for H, B to F and Al to Cl, cc-pwCVnZ for the d block, and aug-cc-pwCVnZ less its highest diffuse shell for the heavier p block, with core potentials from Cu on. The d block's outer cores and the heavier p block's d shells are correlated, and other cores are frozen. On 14 small reactions of ours, the local approximation was 0.014 eV (0.6% of their mean size) from canonical CCSD(T) on average, and at most 0.04 eV (3%), and bound every complex a little too weakly.", "charges_and_bond_orders": "Charges, Wiberg's bond orders (both in intrinsic atomic orbitals) and frontier levels are ωB97M-V's in SMD. Atoms are numbered by their lines in that point's own structure, and angles are in degrees.", "free_energies": "A free energy adds to each method's energy the zero-point and thermal terms of a rigid rotor and harmonic oscillator, with Grimme's free-rotor entropy for soft modes, at 1 mol/L. Each state is the lowest arrangement that was found for it, with no symmetry number or entropy of conformers, so values are for one bond. Changes of conformer and of hydrogen bonds, the moves of protons away from an intermediate's centre or within the reactants' and products' complexes, and a metal's uptake of water are all taken to be fast.", "barriers_and_rates": "The barrier is the largest rise in free energy along the path, from the separate reactants, their complex, or any intermediate that is reached before that rise's top. B3LYP-D4, with estimated thermal terms, judges which minima off the path are so reached. But where such a minimum seemed deep enough to raise the barrier, and its way in lay within about 30 kJ/mol of that top, ωB97M-V at 25 °C settles it for all methods. Every method's barrier is along the path that is lowest by ωB97M-V, which needn't be its own lowest. Rates are Eyring's, with no tunnelling or recrossing. The continuum is that of pure water at 25 °C at every temperature, which is a rough stand-in for a hot or concentrated bath, and its own entropy is counted in the energy. Bringing molecules together costs a gas's entropy here, so a barrier from the separate reactants probably grows too fast with temperature, by roughly 15 kJ/mol in 100 K, and these rates give no reliable activation energy."}, "known_errors": "These calculations missed their check against measurements, in every method. On 31 measured rates of molecules in water, ωB97M-V's barriers are 13 kJ/mol (17%) off on average, which is over a hundredfold in rate. It orders 49 of 53 clearly different pairs of molecules' rates rightly, but its differences are about as far off as the measured ones are large. Against 19 etch rates of Si, Ge and their compounds, each taken as one site's barrier, it's 27 kJ/mol (30%) off, and orders only 16 of 21 clear pairs rightly, so it doesn't predict selectivities. Its 22 activation energies are 30 kJ/mol (51%) too low on average. No molecule tested an oxidation, fluoride's attack on Si, or any bond of Si or Ge but Si–O, and nothing tested HfO₂, ZrO₂, a low-k film or any III–V compound but AlN. Water's own path also runs in such a bath, so a barrier above water's doesn't mean that this etchant slows the step. In our own tests, three new searches in place of the one, with an earlier and less thorough way of following them up, moved 102 barriers by 4 kJ/mol (6%) on average, 13 of them by over 10, and by at most 26. Converging and vibrating the structures again in a triple-zeta basis on every atom moved 21 smaller cases' barriers by 1.2 kJ/mol (1.4%) on average, and by at most 4. The forces leave out the grid's response. Adding it, on a finer grid, moved 34 structures' free energies by 0.3 kJ/mol on average (0.4% of a typical barrier), and by at most 3.", "separate_reactants": {"about": "The zero of every level is the cluster alone at 1 mol/L, and the etchant together with its waters at 1 mol/L, each in the continuum.", "cluster": {"centre": "Si2", "centre's_charge": 1.73, "centre's_neighbours": [{"atoms": "Si2–C6", "group": "CH₂(Si), which leaves", "length_ang": 1.855, "bond_order": 0.8, "charge": -1.12}, {"atoms": "Si2–O1", "group": "OH", "length_ang": 1.662, "bond_order": 0.74, "charge": -0.91, "hydrogen_bonds_accepted": 0, "angle_from_the_leaving_atom": 105}, {"atoms": "Si2–O3", "group": "OH", "length_ang": 1.662, "bond_order": 0.75, "charge": -0.91, "hydrogen_bonds_accepted": 0, "angle_from_the_leaving_atom": 111}, {"atoms": "Si2–C4", "group": "CH₂(Si)", "length_ang": 1.855, "bond_order": 0.79, "charge": -1.13, "angle_from_the_leaving_atom": 114}], "highest_filled_eV": -10.302, "lowest_empty_eV": 0.844}, "etchant_with_its_waters": {"molecules": "H₂PO₄⁻ + 4 H₂O", "highest_filled_eV": -10.223}}, "mechanism": "dissociative: the bond breaks before the new group binds", "lowest_path_found": [{"point": "the reactants' complex", "molecules": "Si₃C₂H₁₂O₂ + H₂PO₄⁻ + 4 H₂O", "free_energy_at_25_C_kJ_per_mol": {"ωB97M-V": 12.5, "PBE0-D3(BJ)": 5.3, "r²SCAN-D4": 6.6, "LC-ωPBE-D3(BJ)": 9.5, "ωB97M-V in C-PCM": 5.3}, "energy_without_thermal_terms_by_ωB97M-V_kJ_per_mol": -48.4, "centre": "Si2", "centre's_charge": 1.7, "centre's_neighbours": [{"atoms": "Si2–C6", "group": "CH₂(Si), which leaves", "length_ang": 1.861, "bond_order": 0.8, "charge": -1.12}, {"atoms": "Si2–O1", "group": "OH", "length_ang": 1.658, "bond_order": 0.77, "charge": -0.9, "hydrogen_bonds_accepted": 1, "angle_from_the_leaving_atom": 111}, {"atoms": "Si2–O3", "group": "OH", "length_ang": 1.67, "bond_order": 0.72, "charge": -0.89, "hydrogen_bonds_accepted": 1, "angle_from_the_leaving_atom": 106}, {"atoms": "Si2–C4", "group": "CH₂(Si)", "length_ang": 1.855, "bond_order": 0.81, "charge": -1.11, "angle_from_the_leaving_atom": 114}]}, {"point": "saddle 1", "what": "Between the two ends of its descents, Si2–C6 breaks, H18 moves from O3 to O9 and H31 moves from O11 to C6.", "unstable_mode_per_cm": "858i", "that_mode_mostly_changes": ["O11–H31", "C6–H31"], "free_energy_at_25_C_kJ_per_mol": {"ωB97M-V": 156.8, "PBE0-D3(BJ)": 141.1, "r²SCAN-D4": 133.5, "LC-ωPBE-D3(BJ)": 150.8, "ωB97M-V in C-PCM": 159.1}, "energy_without_thermal_terms_by_ωB97M-V_kJ_per_mol": 102.3, "centre": "Si2", "centre's_charge": 1.77, "centre's_neighbours": [{"atoms": "Si2–C6", "group": "CH₃(Si), which leaves", "length_ang": 1.974, "bond_order": 0.5, "charge": -1.1}, {"atoms": "Si2–O1", "group": "OH", "length_ang": 1.623, "bond_order": 0.83, "charge": -0.92, "hydrogen_bonds_accepted": 0, "angle_from_the_leaving_atom": 109}, {"atoms": "Si2–O3", "group": "OH", "length_ang": 1.629, "bond_order": 0.81, "charge": -0.91, "hydrogen_bonds_accepted": 1, "angle_from_the_leaving_atom": 108}, {"atoms": "Si2–C4", "group": "CH₂(Si)", "length_ang": 1.845, "bond_order": 0.83, "charge": -1.11, "angle_from_the_leaving_atom": 106}], "other_changing_bonds": [{"atoms": "O3–H18", "length_ang": 1.024, "bond_order": 0.65}, {"atoms": "C6–H31", "length_ang": 1.282, "bond_order": 0.51}, {"atoms": "O9–H18", "length_ang": 1.543, "bond_order": 0.18}, {"atoms": "O11–H31", "length_ang": 1.379, "bond_order": 0.27}]}, {"point": "intermediate 1", "what": "an intermediate with the bond broken and nothing in its place", "molecules": "Si₂CH₆O₂ + H₂PO₄⁻ + SiCH₆ + 4 H₂O", "free_energy_at_25_C_kJ_per_mol": {"ωB97M-V": 111.0, "PBE0-D3(BJ)": 103.0, "r²SCAN-D4": 93.6, "LC-ωPBE-D3(BJ)": 114.8, "ωB97M-V in C-PCM": 110.6}, "energy_without_thermal_terms_by_ωB97M-V_kJ_per_mol": 62.6, "centre": "Si2", "centre's_charge": 1.73, "centre's_neighbours": [{"atoms": "Si2–C6", "group": "CH₃(Si), which leaves", "length_ang": 3.769, "bond_order": 0, "charge": -0.89}, {"atoms": "Si2–O1", "group": "OH", "length_ang": 1.609, "bond_order": 0.87, "charge": -0.91, "hydrogen_bonds_accepted": 0, "angle_from_the_leaving_atom": 87}, {"atoms": "Si2–O3", "group": "O", "length_ang": 1.559, "bond_order": 1.11, "charge": -1.02, "hydrogen_bonds_accepted": 2, "angle_from_the_leaving_atom": 70}, {"atoms": "Si2–C4", "group": "CH₂(Si)", "length_ang": 1.831, "bond_order": 0.85, "charge": -1.12, "angle_from_the_leaving_atom": 135}]}, {"point": "held point 1", "what": "No lower saddle was found for this part, in which Si2–O16 forms, H32 moves from O13 to O3, H33 moves from O14 to O11 and H37 moves from O16 to O14. In its place this is the structure relaxed with Si2–O16 held apart, from which DFT falls to the bonded side when it's let go.", "force_left_on_that_bond_eV_per_ang": 0.06, "free_energy_at_25_C_kJ_per_mol": {"ωB97M-V": 113.0, "PBE0-D3(BJ)": 111.0, "r²SCAN-D4": 98.4, "LC-ωPBE-D3(BJ)": 118.4, "ωB97M-V in C-PCM": 114.0}, "energy_without_thermal_terms_by_ωB97M-V_kJ_per_mol": 68.8, "centre": "Si2", "centre's_charge": 1.73, "centre's_neighbours": [{"atoms": "Si2–C6", "group": "CH₃(Si), which leaves", "length_ang": 3.702, "bond_order": 0, "charge": -0.89}, {"atoms": "Si2–O1", "group": "OH", "length_ang": 1.609, "bond_order": 0.85, "charge": -0.91, "hydrogen_bonds_accepted": 0, "angle_from_the_leaving_atom": 69}, {"atoms": "Si2–O3", "group": "O", "length_ang": 1.558, "bond_order": 1.12, "charge": -1.02, "hydrogen_bonds_accepted": 2, "angle_from_the_leaving_atom": 82}, {"atoms": "Si2–C4", "group": "CH₂(Si)", "length_ang": 1.826, "bond_order": 0.85, "charge": -1.12, "angle_from_the_leaving_atom": 136}, {"atoms": "Si2–O16", "group": "OH₂", "length_ang": 3.368, "bond_order": 0, "charge": -0.75, "hydrogen_bonds_accepted": 1, "angle_from_the_leaving_atom": 123}], "other_imaginary_modes_counted_as_real_per_cm": ["7i"]}, {"point": "the products' complex", "molecules": "Si₂CH₈O₃ + H₂PO₄⁻ + SiCH₆ + 3 H₂O", "free_energy_at_25_C_kJ_per_mol": {"ωB97M-V": -74.7, "PBE0-D3(BJ)": -73.1, "r²SCAN-D4": -80.9, "LC-ωPBE-D3(BJ)": -72.0, "ωB97M-V in C-PCM": -81.0}, "energy_without_thermal_terms_by_ωB97M-V_kJ_per_mol": -124.7, "centre": "Si2", "centre's_charge": 1.82, "centre's_neighbours": [{"atoms": "Si2–C6", "group": "CH₃(Si), which leaves", "length_ang": 4.486, "bond_order": 0, "charge": -0.88}, {"atoms": "Si2–O1", "group": "OH", "length_ang": 1.638, "bond_order": 0.79, "charge": -0.94, "hydrogen_bonds_accepted": 0}, {"atoms": "Si2–O3", "group": "OH", "length_ang": 1.634, "bond_order": 0.79, "charge": -0.94, "hydrogen_bonds_accepted": 0}, {"atoms": "Si2–C4", "group": "CH₂(Si)", "length_ang": 1.847, "bond_order": 0.79, "charge": -1.13}, {"atoms": "Si2–O14", "group": "OH", "length_ang": 1.674, "bond_order": 0.68, "charge": -0.88, "hydrogen_bonds_accepted": 1}]}], "barrier": {"at_25_C_kJ_per_mol": {"ωB97M-V": 156.8, "PBE0-D3(BJ)": 141.1, "r²SCAN-D4": 133.5, "LC-ωPBE-D3(BJ)": 150.8, "ωB97M-V in C-PCM": 159.1}, "range_over_the_methods_kJ_per_mol": 25.6, "that_range_as_percent_of_ωB97M-V's_barrier": 16, "by_ωB97M-V_it_runs": "from the separate reactants to saddle 1", "its_parts_by_ωB97M-V_kJ_per_mol": {"energy_in_a_vacuum": 57.4, "the_continuum": 44.9, "zero_point_energy": -2.5, "thermal_enthalpy": -1.7, "minus_T_times_entropy": 58.7}, "the_same_rise_by_the_structures'_B3LYP-D4_kJ_per_mol": 143.7}, "rates": [{"celsius": 25, "barrier_by_ωB97M-V_kJ_per_mol": 156.8, "log10_of_the_rate_per_second_with_1_mol_per_L_of_etchant": {"ωB97M-V": -14.7, "PBE0-D3(BJ)": -11.9, "r²SCAN-D4": -10.6, "LC-ωPBE-D3(BJ)": -13.6, "ωB97M-V in C-PCM": -15.1}, "log10_of_the_dilute_rate_constant_from_the_separate_reactants_by_ωB97M-V_L_per_mol_s": -14.7}, {"celsius": 80, "barrier_by_ωB97M-V_kJ_per_mol": 168.1, "log10_of_the_rate_per_second_with_1_mol_per_L_of_etchant": {"ωB97M-V": -12.0, "PBE0-D3(BJ)": -9.7, "r²SCAN-D4": -8.6, "LC-ωPBE-D3(BJ)": -11.1, "ωB97M-V in C-PCM": -12.3}}, {"celsius": 160, "barrier_by_ωB97M-V_kJ_per_mol": 184.6, "log10_of_the_rate_per_second_with_1_mol_per_L_of_etchant": {"ωB97M-V": -9.3, "PBE0-D3(BJ)": -7.4, "r²SCAN-D4": -6.5, "LC-ωPBE-D3(BJ)": -8.6, "ωB97M-V in C-PCM": -9.6}}], "another_path": {"mechanism": "direct: no adduct of the new group was found to lie on the path", "points": ["the reactants' complex", {"point": "saddle 2", "what": "Between the two ends of its descents, Si2–O14 forms, Si2–C6 breaks, H31 moves from O11 to C6 and H34 moves from O14 to O13.", "unstable_mode_per_cm": "876i", "that_mode_mostly_changes": ["O11–H31", "C6–H31"], "free_energy_at_25_C_kJ_per_mol": {"ωB97M-V": 162.4, "PBE0-D3(BJ)": 151.7, "r²SCAN-D4": 145.0, "LC-ωPBE-D3(BJ)": 157.1, "ωB97M-V in C-PCM": 169.1}, "energy_without_thermal_terms_by_ωB97M-V_kJ_per_mol": 114.2, "centre": "Si2", "centre's_charge": 1.77, "centre's_neighbours": [{"atoms": "Si2–C6", "group": "CH₃(Si), which leaves", "length_ang": 1.964, "bond_order": 0.52, "charge": -1.09}, {"atoms": "Si2–O1", "group": "OH", "length_ang": 1.621, "bond_order": 0.85, "charge": -0.92, "hydrogen_bonds_accepted": 0, "angle_from_the_leaving_atom": 108}, {"atoms": "Si2–O3", "group": "OH", "length_ang": 1.647, "bond_order": 0.76, "charge": -0.88, "hydrogen_bonds_accepted": 1, "angle_from_the_leaving_atom": 107}, {"atoms": "Si2–C4", "group": "CH₂(Si)", "length_ang": 1.84, "bond_order": 0.84, "charge": -1.11, "angle_from_the_leaving_atom": 108}], "other_changing_bonds": [{"atoms": "C6–H31", "length_ang": 1.286, "bond_order": 0.5}, {"atoms": "O11–H31", "length_ang": 1.37, "bond_order": 0.27}]}, "the products' complex"], "barrier_at_25_C_kJ_per_mol": {"ωB97M-V": 162.4, "PBE0-D3(BJ)": 151.7, "r²SCAN-D4": 145.0, "LC-ωPBE-D3(BJ)": 157.1, "ωB97M-V in C-PCM": 169.1}}, "net_reaction": {"about": "That bond's reaction with the neutral reagent, between separate molecules in the continuum with no explicit water, each at 1 mol/L but for water, which is pure. Against eight measured equilibria, ωB97M-V's net reactions are 28 kJ/mol (109%) too favourable for the four in which HF replaces a borate's OH, and 6 (47%) off on average for the rest.", "smiles": "O + O[Si](O)(C[SiH3])C[SiH3] >> C[SiH3] + O[Si](O)(O)C[SiH3]", "free_energy_at_25_C_kJ_per_mol": {"ωB97M-V": -98.0, "PBE0-D3(BJ)": -90.9, "r²SCAN-D4": -101.5, "LC-ωPBE-D3(BJ)": -90.5, "CCSD(T)": -97.0, "ωB97M-V in C-PCM": -104.5}, "energy_without_thermal_terms_by_ωB97M-V_kJ_per_mol": -82.6}, "other_saddles_or_held_points": {"about": "These are the structures' own B3LYP-D4 energies, with no thermal terms, above the reactants' complex. None is on the paths above.", "list": [{"between": ["the reactants' complex", "an adduct"], "is_a_saddle": true, "energy_kJ_per_mol": 79.3, "changing_bonds_ang": ["Si–O 2.18"]}, {"between": ["intermediate 1", "an intermediate with the bond broken and nothing in its place"], "is_a_saddle": true, "energy_kJ_per_mol": 114.9, "changing_bonds_ang": ["O–H 1.17", "O–H 1.25"]}, {"between": ["the reactants' complex", "an intermediate with the bond whole"], "is_a_saddle": true, "energy_kJ_per_mol": 157.1, "changing_bonds_ang": ["C–H 1.29", "O–H 1.35"]}]}, "starts_in_the_search": 7793, "series": ["Si(OH)–CH₂SiH₃, with OH or CH₂SiH₃ on the centre, in which what changes is the number of CH₂SiH₃ groups on the centre", "Si(CH₂SiH₃)(OH)₂–CH₂SiH₃ with each etchant"], "structures_ang": {"the separate cluster": ["O 1.042 0.688 -1.441", "Si 0.174 0.685 -0.023", "O -0.457 2.194 0.269", "C -1.299 -0.437 -0.143", "Si -2.677 0.090 -1.296", "C 1.397 0.197 1.283", "Si 2.292 -1.432 1.056", "H 0.579 0.899 -2.266", "H 0.158 2.925 0.436", "H -0.941 -1.431 -0.462", "H -1.728 -0.563 0.868", "H -3.661 -1.008 -1.486", "H -3.403 1.269 -0.760", "H -2.137 0.452 -2.635", "H 2.158 0.995 1.364", "H 0.865 0.164 2.250", "H 3.185 -1.392 -0.131", "H 1.329 -2.549 0.870", "H 3.127 -1.745 2.246"], "the reactants' complex": ["O -0.746 -0.150 -1.781", "Si -0.778 -1.088 -0.414", "O 0.731 -1.039 0.301", "C -1.158 -2.821 -0.958", "Si -1.135 -4.153 0.356", "C -1.977 -0.416 0.841", "Si -1.410 -0.376 2.623", "O -1.494 3.252 0.759", "O 0.200 2.243 -1.080", "P 1.677 2.248 -0.730", "O 1.889 1.361 0.590", "O 2.140 3.682 -0.233", "O 2.609 1.821 -1.828", "O 1.781 -0.431 -3.137", "O 0.609 4.711 1.651", "O 2.628 -2.168 -1.217", "H -0.465 0.792 -1.605", "H 1.456 -1.515 -0.191", "H -2.155 -2.823 -1.433", "H -0.430 -3.102 -1.741", "H -2.131 -3.866 1.422", "H 0.204 -4.253 0.993", "H -1.464 -5.479 -0.230", "H -2.906 -1.011 0.786", "H -2.250 0.615 0.560", "H -0.946 -1.713 3.078", "H -2.524 0.039 3.517", "H -0.298 0.589 2.812", "H -2.173 3.761 0.292", "H -0.928 2.853 0.045", "H 1.457 0.462 0.535", "H 1.579 4.079 0.506", "H 0.842 -0.437 -2.857", "H 2.127 0.399 -2.719", "H -0.233 4.234 1.429", "H 0.858 4.395 2.534", "H 2.394 -1.614 -2.009", "H 2.418 -3.079 -1.470"], "saddle 1": ["O -0.187 -2.078 -0.712", "Si -1.154 -0.783 -0.855", "O -0.536 0.470 -1.693", "C -2.755 -1.299 -1.613", "Si -3.551 -2.878 -0.985", "C -1.608 -0.136 0.954", "Si -1.469 0.525 2.760", "O 5.263 0.734 0.313", "O 1.746 1.448 -1.057", "P 1.692 1.708 0.454", "O 0.957 0.524 1.146", "O 0.799 3.027 0.696", "O 3.026 1.990 1.100", "O 3.592 -0.545 -1.535", "O -1.471 2.950 -0.767", "O 2.161 -1.841 0.464", "H 0.724 -2.034 -0.290", "H 0.405 0.823 -1.497", "H -3.476 -0.471 -1.504", "H -2.575 -1.420 -2.697", "H -3.673 -2.854 0.497", "H -2.743 -4.063 -1.367", "H -4.912 -3.033 -1.559", "H -2.029 -1.116 1.245", "H -2.400 0.552 0.612", "H -2.831 0.387 3.326", "H -1.073 1.945 2.746", "H -0.523 -0.316 3.520", "H 5.533 0.152 1.039", "H 4.444 1.196 0.644", "H -0.366 0.183 0.959", "H -0.050 3.038 0.174", "H 4.313 -0.191 -0.966", "H 2.908 0.167 -1.478", "H -1.495 3.637 -1.450", "H -1.269 2.117 -1.248", "H 2.743 -1.509 -0.262", "H 1.839 -1.008 0.886"], "intermediate 1": ["O 1.834 0.196 0.942", "Si 1.679 0.021 -0.650", "O 0.365 0.476 -1.354", "C 3.269 -0.062 -1.554", "Si 3.147 -0.599 -3.353", "C -1.081 -2.437 0.087", "Si 0.695 -2.944 -0.017", "O -3.407 -1.161 2.666", "O -2.837 1.383 2.214", "P -1.452 1.627 1.473", "O -0.357 0.798 2.133", "O -1.209 3.109 1.448", "O -1.731 1.063 0.012", "O 0.235 2.900 -2.689", "O -1.176 4.486 -0.857", "O -0.828 -1.497 3.465", "H -0.610 -0.641 3.010", "H -0.269 3.458 -2.054", "H 3.954 -0.732 -1.006", "H 3.709 0.952 -1.518", "H 2.450 -1.907 -3.452", "H 4.507 -0.739 -3.929", "H 2.391 0.406 -4.139", "H -1.491 -2.259 -0.919", "H -1.663 -3.239 0.569", "H 0.960 -4.088 -0.918", "H 1.474 -1.814 -0.699", "H 1.376 -3.113 1.283", "H -3.083 0.415 2.349", "H -2.509 -1.421 2.998", "H 0.988 0.448 1.453", "H -0.898 0.829 -0.532", "H 0.297 2.023 -2.246", "H -2.098 4.588 -1.135", "H -1.190 -1.520 0.682", "H -1.221 3.969 -0.008", "H -0.701 -1.323 4.409", "H -3.520 -1.653 1.838"], "held point 1": ["O 0.604 -0.533 -1.552", "Si -0.859 -0.934 -1.016", "O -1.184 -0.855 0.506", "C -2.146 -0.903 -2.311", "Si -2.852 0.779 -2.795", "C 1.685 -3.341 0.183", "Si 0.025 -3.909 -0.411", "O 1.887 2.018 5.116", "O 0.670 2.094 1.601", "P 1.655 0.833 1.641", "O 2.147 0.552 0.231", "O 2.698 1.092 2.685", "O 0.762 -0.385 2.146", "O 2.045 2.458 -1.722", "O -2.349 1.174 1.932", "O -0.516 2.405 -0.735", "H -1.053 3.200 -0.862", "H 2.526 3.266 -1.485", "H -1.729 -1.363 -3.224", "H -2.984 -1.534 -1.968", "H -3.948 0.555 -3.771", "H -3.407 1.482 -1.615", "H -1.814 1.619 -3.436", "H 2.178 -4.165 0.725", "H 1.590 -2.482 0.862", "H 0.085 -5.014 -1.396", "H -0.632 -2.789 -1.215", "H -0.947 -4.207 0.662", "H 0.181 2.222 0.731", "H 0.976 2.318 4.987", "H 1.251 -0.161 -0.866", "H -0.010 -0.612 1.523", "H 2.217 1.827 -0.980", "H -1.550 1.679 2.153", "H 2.322 -3.054 -0.668", "H -1.998 0.435 1.379", "H 0.309 2.548 -1.259", "H 2.164 1.683 4.226"], "the products' complex": ["O 1.472 0.362 0.698", "Si 1.531 0.879 -0.855", "O 0.205 0.447 -1.706", "C 3.059 0.230 -1.664", "Si 3.231 0.490 -3.512", "C -1.113 -2.681 -0.174", "Si 0.649 -3.260 0.037", "O -3.414 -1.670 2.565", "O -3.412 0.845 1.755", "P -2.072 1.285 1.021", "O -0.870 0.853 1.841", "O -2.251 2.866 1.096", "O -2.055 0.836 -0.418", "O 1.523 2.553 -0.875", "O -0.771 4.065 -0.723", "O -0.815 -1.407 3.303", "H -0.780 -0.577 2.759", "H 0.066 3.544 -0.795", "H 3.126 -0.853 -1.465", "H 3.930 0.699 -1.173", "H 2.189 -0.263 -4.256", "H 4.560 0.018 -3.985", "H 3.105 1.928 -3.867", "H -1.448 -2.823 -1.214", "H -1.785 -3.250 0.488", "H 0.759 -4.726 -0.197", "H 1.574 -2.584 -0.907", "H 1.130 -2.995 1.422", "H -3.435 -0.116 2.056", "H -3.972 -1.796 3.348", "H 0.611 0.539 1.174", "H -0.679 0.582 -1.250", "H 2.192 3.009 -0.343", "H -1.690 3.356 0.418", "H -1.205 -1.615 0.075", "H -0.493 4.960 -0.471", "H -0.171 -2.005 2.894", "H -2.480 -1.725 2.895"], "saddle 2": ["O -0.910 0.456 -2.077", "Si -0.972 -0.769 -1.017", "O 0.485 -1.228 -0.401", "C -1.769 -2.249 -1.764", "Si -1.675 -3.861 -0.806", "C -2.079 -0.184 0.497", "Si -2.635 0.844 2.034", "O 3.515 0.541 0.783", "O -0.366 2.770 -1.041", "P 0.499 2.567 0.189", "O 0.102 1.262 0.930", "O 0.120 3.703 1.288", "O 1.990 2.636 -0.074", "O 2.744 1.658 -2.569", "O 3.180 -0.962 -1.500", "O 1.607 -0.014 2.803", "H -0.701 1.389 -1.742", "H 0.915 -0.556 0.159", "H -2.830 -2.009 -1.953", "H -1.301 -2.410 -2.752", "H -2.134 -3.666 0.594", "H -0.282 -4.373 -0.776", "H -2.540 -4.888 -1.441", "H -2.172 -1.182 0.959", "H -2.954 0.050 -0.136", "H -2.670 2.274 1.671", "H -1.713 0.577 3.154", "H -3.995 0.358 2.358", "H 2.996 1.330 0.485", "H 2.984 0.199 1.534", "H -1.043 0.562 0.658", "H 0.367 4.599 1.008", "H 2.911 0.721 -2.333", "H 2.459 2.057 -1.714", "H 2.263 -1.273 -1.395", "H 3.356 -0.496 -0.644", "H 1.243 -0.911 2.838", "H 1.006 0.477 2.191"]}, "run_times": ["search by a learned potential (OrbMol-v2) plus a model of solvation (38 atoms): 991 s on 32 vCPUs (AMD EPYC).", "convergence of saddles, with the descents to their ends, by B3LYP-D4 in C-PCM water, in PySCF, 11 runs (38 atoms): 278 to 2,631 s each on 16 vCPUs (AMD EPYC, Intel Xeon).", "relaxation of the lowest candidates by B3LYP-D4 in C-PCM water, in PySCF, 3 runs (38 atoms): 977 to 1,134 s each on 16 vCPUs (AMD EPYC).", "vibrations by B3LYP-D4 in C-PCM water, in PySCF, 12 runs (38 atoms): 863 to 1,323 s each on 32 vCPUs (AMD EPYC, Intel Xeon).", "search by a learned potential (OrbMol-v2) plus a model of solvation, 3 runs (14 to 19 atoms): 36 to 856 s each on 16 vCPUs (AMD EPYC).", "relaxation of the lowest candidates by B3LYP-D4 in C-PCM water, in PySCF, 2 runs (19 atoms): 153 to 188 s each on 8 vCPUs (AMD EPYC).", "vibrations by B3LYP-D4 in C-PCM water, in PySCF, 2 runs (19 atoms): 228 to 264 s each on 16 vCPUs (AMD EPYC).", "search by a learned potential (OrbMol-v2) plus a model of solvation, 2 runs (3 to 8 atoms): 10 to 21 s each on 4 vCPUs (AMD EPYC, Intel Xeon).", "relaxation of the lowest candidates by B3LYP-D4 in C-PCM water, in PySCF, 3 runs (3 to 14 atoms): 17 to 429 s each on 4 vCPUs (AMD EPYC, Intel Xeon).", "vibrations by B3LYP-D4 in C-PCM water, in PySCF, 3 runs (3 to 14 atoms): 7 to 440 s each on 4 vCPUs (AMD EPYC, Intel Xeon).", "def2-TZVPD single points in PySCF, in four functionals in SMD water, and in ωB97M-V also in C-PCM and a vacuum, 6 runs (38 atoms): 1,388 to 1,715 s each on 8 vCPUs (AMD EPYC).", "def2-TZVPD single points in PySCF, in four functionals in SMD water, and in ωB97M-V also in C-PCM and a vacuum, 5 runs (3 to 19 atoms): 18 to 377 s each on 4 vCPUs (AMD EPYC, Intel Xeon)."]}